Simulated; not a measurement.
{"formula": "TlAlF4", "space_group": "I4/mcm", "property": "band gap", "method": {"name": "HSE06, without phonons or spin–orbit coupling, but for the values that name the coupling", "program": "dft", "known_error": "In our tests on ten halides of Tl or Pb, HSE06 without spin–orbit coupling missed the measured gap by 0.3 eV on average, either way."}, "notes": ["The change that spin–orbit coupling makes to the gap is from HSE06 made self-consistent with it.", "In our tests on five halides of Tl or Pb, HSE06's gap with the coupling was 0.4 to 1.0 eV narrower than the measured one.", "Coordinates of k are in the reciprocal axes of the conventional cell."], "values": {"band_gap_eV": 5.42, "gap_type": "direct", "valence_top_at": "zone-boundary point k = (0.5, 0.5, 0)", "conduction_bottom_at": "zone-boundary point k = (0.5, 0.5, 0)", "least_direct_gap_eV": 5.42, "band_gap_with_spin_orbit_eV": 5.18, "least_direct_gap_with_spin_orbit_eV": 5.18}, "structure": {"cell": {"a": 5.094, "c": 12.707}, "sites": [["Tl", "4b", 0, 0.5, 0.25], ["Al", "4c", 0, 0, 0], ["F", "8f", 0, 0, 0.1394], ["F", "8h", 0.2052, 0.7052, 0]], "relaxed_in": "r²SCAN", "starting_structure": "a calculated one from the Materials Project"}, "ground_state": {"method": "r²SCAN", "program": "dft", "energy_above_hull_meV_per_atom": 0, "band_gap_eV": 4.71, "band_gap_with_spin_orbit_eV": 4.45, "magnetic_order": "none"}, "run_times": {"this_property": ["HSE06 single point with band energies (12 atoms, 32 k-points, bands at 1 k-point): 11 s on 16 vCPUs (AMD EPYC).", "HSE06 single point (12 atoms, 32 k-points): 7 s on 16 vCPUs (AMD EPYC).", "HSE06+SOC single point (12 atoms, 32 k-points): 26 s on 16 vCPUs (AMD EPYC).", "Together these used 12 vCPU-minutes."]}}